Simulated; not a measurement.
{"formula": "C2H9N5O7", "space_group": "P-1", "property": "band gap", "method": {"name": "HSE06, without phonons or spin–orbit coupling, but for the values that name the coupling", "program": "dft", "known_error": ""}, "notes": ["Coordinates of k are in the reciprocal axes of the conventional cell."], "structure": {"cell": {"a": 3.586, "b": 8.983, "c": 12.519, "alpha": 109.01, "beta": 96.31, "gamma": 96.78}, "sites": [["C", "2i", 0.0566, 0.313, 0.1879], ["C", "2i", 0.1114, 0.2852, 0.0715], ["H", "2i", 0.0275, 0.8302, 0.989], ["H", "2i", 0.1499, 0.7936, 0.4861], ["H", "2i", 0.1494, 0.3146, 0.4611], ["H", "2i", 0.1833, 0.7726, 0.1857], ["H", "2i", 0.2097, 0.0299, 0.4166], ["H", "2i", 0.2391, 0.3302, 0.5994], ["H", "2i", 0.3166, 0.9662, 0.2132], ["H", "2i", 0.4431, 0.4247, 0.9091], ["H", "2i", 0.4274, 0.1227, 0.7152], ["O", "2i", 0.0488, 0.9067, 0.3306], ["O", "2i", 0.1826, 0.4699, 0.3799], ["O", "2i", 0.3006, 0.3286, 0.9194], ["O", "2i", 0.2713, 0.9395, 0.8729], ["O", "2i", 0.2972, 0.7883, 0.7001], ["O", "2i", 0.3589, 0.133, 0.4952], ["O", "2i", 0.4209, 0.5561, 0.2551], ["N", "2i", 0.1335, 0.2537, 0.5177], ["N", "2i", 0.1773, 0.8091, 0.7922], ["N", "2i", 0.2194, 0.45, 0.2786], ["N", "2i", 0.3026, 0.3859, 0.0371], ["N", "2i", 0.2939, 0.8789, 0.2494]], "relaxed_in": "r²SCAN+rVV10", "starting_structure": "a measured one from the Crystallography Open Database"}, "values": {"band_gap_eV": 2.95, "gap_type": "indirect", "valence_top_at": "zone-boundary point k = (0.5, 0, 0)", "conduction_bottom_at": "zone-boundary point k = (0, 0.5, −0.5)", "least_direct_gap_eV": 3.02, "least_direct_gap_at": "zone-boundary point k = (0.5, 0, 0)", "band_gap_with_spin_orbit_eV": 2.95}, "ground_state": {"method": "r²SCAN+rVV10", "program": "dft", "energy_above_hull_meV_per_atom": 591, "band_gap_eV": 2.05, "magnetic_order": "none"}, "notes_on_the_results": {"notes": ["Spin–orbit coupling doesn't change the gap in r²SCAN on this structure, and so is taken not to change HSE06's.", "The remaining notes are on the crystal's structure and ground state.", "Its volume ends 5% smaller than in the measured structure from which it began. The calculation leaves out thermal and zero-point expansion."]}, "run_times": {"this_property": ["HSE06 single point with band energies (46 atoms, 32 k-points, bands at 4 k-points): 47 s on 32 vCPUs (Intel Xeon).", "r²SCAN single point, 2 runs (46 atoms): 6 s (32 k-points) and 14 s (132 k-points) on 16 vCPUs (AMD EPYC).", "r²SCAN single point with band energies, 2 runs (46 atoms, 32 k-points): 9 s (bands at 45 k-points) and 19 s (bands at 132 k-points) on 16 vCPUs (AMD EPYC).", "r²SCAN+SOC single point with band energies (46 atoms, 32 k-points, with a search for the band edges over many further k-points): 22 s on 16 vCPUs (AMD EPYC).", "Together these used 44 vCPU-minutes.", "Of these, the runs added for a study of the band edges with spin–orbit coupling (methods run: r²SCAN, r²SCAN+SOC) used 19 vCPU-minutes.", "A calculation may also rest on runs that weren't added for it."]}}